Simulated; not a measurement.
{"formula": "Mg2ZnO3", "space_group": "P-3m1", "property": "lattice thermal conductivity", "of": {"temperature_K": 600}, "method": {"name": "the phonons' Boltzmann equation with three-phonon, four-phonon and isotope scattering, and wave-like tunnelling between branches, on forces from r²SCAN", "program": "The DFT code, phono3py 4.13 and FourPhonon 1.3, with our own scripts for the force constants", "known_error": "In our test of r²SCAN near 300 K on 7 crystals with such strongly damped phonons, it was typically a factor of 1.4 from the measured value, and mostly too low."}, "notes": ["Mg and Zn are ordered here on sites with like surroundings, over which a real sample may mix them at random. The conductivity is the ordered model's. Scattering by disorder is left out, so the disordered alloy's may be several times lower, above all where it mixes unlike masses.", "The conductivity is a mean over directions, for the perfect lattice as it is at 0 K, whether or not that survives to this temperature.", "The force constants were fitted to the forces in 124 randomly displaced supercells, with Born charges found by perturbation theory with r²SCAN.", "The strongest bonds set the cubic forces' share, which says little of a loosely held atom.", "The carriers' medians are weighted by the heat that each mode carries, and that of the free path needn't be the product of the other two. These medians follow whichever modes still carry the heat, so more scattering can raise them.", "Branches are counted from the lowest at each wavevector.", "The phonons' mesh has 2,023 wavevectors, and a listed mode's share of the heat is that of all its equivalent wavevectors together. The modes nearest Γ also stand for the longer waves that the mesh misses, so their shares, and those of the lowest frequencies, depend on the mesh. The four-phonon rates are sampled at random, so the lifetime and share of a mode that is scattered mostly that way can be far off.", "Tunnelling between branches is in the conductivity, and is left out of the shares of the heat and of the medians.", "The grains' walls are taken to scatter every phonon. The values by axis within one grain have the bulk crystal's tunnelling.", "An element's sites are numbered in the order in which the structure lists them.", "Wavevectors q are in the reciprocal axes of the conventional cell.", "The remaining notes are on the crystal's structure and ground state.", "The gap in r²SCAN is typically 20 to 30% too narrow, by our tests."], "caution": "Some of these results are doubtful; see the notes after them.", "structure": {"cell": {"a": 2.991, "c": 7.307}, "sites": [["Mg", "2d", "1/3", "2/3", 0.3341], ["Zn", "1a", 0, 0, 0], ["O", "1b", 0, 0, 0.5], ["O", "2d", "1/3", "2/3", 0.8283]], "relaxed_in": "r²SCAN", "starting_structure": "a calculated one from the Materials Project"}, "values": {"conductivity_W_per_m_K": 6.1, "conductivity_by_axis_W_per_m_K": {"a": 7.0, "b": 7.0, "c": 4.3}, "isotopically_pure_conductivity_W_per_m_K": 6.2, "conductivity_in_100_nm_grains_W_per_m_K": 5.1, "conductivity_by_axis_within_one_100_nm_grain_W_per_m_K": {"a": 6.1, "b": 6.1, "c": 3.0}, "frequency_below_which_heat_is_carried_in_100_nm_grains_cm-1": {"50%": 210, "90%": 424}, "percent_of_heat_by_the_lowest_three_branches_in_100_nm_grains": 45, "lattice_thermal_diffusivity_mm2_per_s": 1.5, "isochoric_heat_capacity_MJ_per_m3_K": 4.1, "heat_carriers": {"median_free_path_nm": 4.1, "median_speed_km_per_s": 4.1, "median_lifetime_ps": 1.0, "percent_of_heat_capacity_that_carries_half_the_heat": 2.3}, "frequency_below_which_heat_is_carried_cm-1": {"50%": 140, "90%": 406}, "percent_of_heat_by_frequency_cm-1": {"0 to 50": 6, "50 to 100": 34, "100 to 150": 11, "150 to 200": 7, "200 to 250": 7, "250 to 300": 11, "300 to 350": 8, "350 to 400": 5, "400 to 450": 5, "450 to 500": 2, "over 500": 3}, "percent_of_heat_by_branch": {"1": 10, "2": 23, "3": 21, "4": 7, "5": 7, "6": 5, "7 to 18": 26}, "modes_that_carry_the_most_heat": [{"branch": 3, "at": "q = (0, 0, 1/7)", "equivalent_wavevectors": 2, "frequency_cm-1": 56, "speed_km_per_s": 8.5, "lifetime_ps": 31, "percent_of_heat": 5.2}, {"branch": 3, "at": "q = (1/17, 0, 0)", "equivalent_wavevectors": 6, "frequency_cm-1": 62, "speed_km_per_s": 7.9, "lifetime_ps": 9.8, "percent_of_heat": 4.8}, {"branch": 2, "at": "q = (1/17, 0, 1/7)", "equivalent_wavevectors": 6, "frequency_cm-1": 51, "speed_km_per_s": 4.8, "lifetime_ps": 29, "percent_of_heat": 4.2}, {"branch": 1, "at": "q = (1/17, 0, 1/7)", "equivalent_wavevectors": 6, "frequency_cm-1": 51, "speed_km_per_s": 4.9, "lifetime_ps": 20, "percent_of_heat": 3.1}, {"branch": 3, "at": "q = (0, 1/17, 1/7)", "equivalent_wavevectors": 6, "frequency_cm-1": 81, "speed_km_per_s": 7.6, "lifetime_ps": 7.5, "percent_of_heat": 2.8}, {"branch": 2, "at": "q = (1/17, 0, 0)", "equivalent_wavevectors": 6, "frequency_cm-1": 37, "speed_km_per_s": 4.8, "lifetime_ps": 12, "percent_of_heat": 2.1}, {"branch": 2, "at": "q = (1/17, 1/17, 0)", "equivalent_wavevectors": 6, "frequency_cm-1": 67, "speed_km_per_s": 4.7, "lifetime_ps": 16, "percent_of_heat": 2.0}, {"branch": 2, "at": "q = (0, 1/17, 1/7)", "equivalent_wavevectors": 6, "frequency_cm-1": 50, "speed_km_per_s": 5.0, "lifetime_ps": 12, "percent_of_heat": 1.9}], "heat_capacity_weighted_anharmonic_linewidth_percent_of_frequency": 4.6, "cubic_forces_at_classical_thermal_displacements_percent_of_harmonic": 21, "four_phonon_percent_of_heat_carrying_phonons_scattering": 18, "tunnelling_percent_of_conductivity": 12}, "ground_state": {"method": "r²SCAN", "program": "dft", "energy_above_hull_meV_per_atom": 34, "magnetic_order": "none"}, "notes_on_the_results": {"notes": ["The conductivity would be 21% higher without four-phonon scattering, and 1% lower in the relaxation-time approximation.", "Our own correction for the longest sound waves, which phono3py's mesh samples poorly, gives 9% of the conductivity.", "Tunnelling isn't calculated again for the mean values without four-phonon scattering, with one isotope of each element and in grains, but is held at 0.76 W/(m K).", "By the fitted force constants, the lowest optical mode at Γ is 143 cm⁻¹, moving the atoms mostly perpendicular to c, with 58% of its kinetic energy on Zn, 27% on Mg and 15% on O (11% on O1); and the lowest mode of the waves that double the cell, at A, is 87 cm⁻¹, moving the atoms mostly perpendicular to c, with 85% of its kinetic energy on Zn.", "At 600 K its phonons are strongly damped. Heat then also shifts their frequencies, which is left out, and can change the value by a third or more.", "A separate calculation of its harmonic spectrum, by frozen waves, found no imaginary mode at its own wavevectors.", "The remaining notes are on the crystal's structure and ground state.", "Learned potentials relaxed some other structures of this formula and put them higher, and DFT didn't calculate them, so one may still be lower."]}, "run_times": {"this_property": ["Drawing of randomly displaced supercells: 1 s on 4 vCPUs (AMD EPYC).", "r²SCAN single point, 126 runs: from 4 s (18 atoms, 16 k-points) to 14 s (30 atoms, 16 k-points) on 4 vCPUs (AMD EPYC), summing to 18 min.", "r²SCAN single point, 2 runs (30 atoms, 36 k-points): 8 to 9 s each on 16 vCPUs (AMD EPYC).", "r²SCAN DFPT permittivity and Born charges with their ground state (6 atoms, 243 k-points, further k-points of its own for the field's response): 9 s on 4 vCPUs (AMD EPYC).", "phono3py and FourPhonon, phonon Boltzmann transport with three-phonon scattering and randomly sampled four-phonon processes, after a fit of force constants to given forces (6 atoms, 2,023 three-phonon q-points): 2.8 min on 16 vCPUs (AMD EPYC).", "Together these used 2.0 vCPU-hours."]}}